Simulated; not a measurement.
{"subject": "Diffusion of B along the Σ5 (310)[001] symmetric tilt boundary of Ag (fcc)", "series": ["Solutes and the host's own atoms diffusing along the Σ5 (310)[001] symmetric tilt boundary of Ag (fcc), in which the moving element changes", "Diffusion of B along grain boundaries of Ag (fcc), in which the boundary changes", "Diffusion of B along the Σ5 (310)[001] symmetric tilt boundary of metals, in which the host changes"], "method": "Plane-wave PAW r²SCAN, at a cutoff of 420 eV, with no spin–orbit coupling, zero-point energy, tunnelling or entropy. The periodic cell has 160 sites and one defect, 10.5 Å from its images. Its size is fixed, as are the atoms at its second boundary, 13.4 Å away. The perfect crystal's cell has 108 sites, and meshes that are about as dense. A learned potential proposed the defect's forms and the hops between them, some of several atoms at once, within about 4.5 Å of the boundary. An optimiser of ours then relaxed on r²SCAN's forces the forms that might be lowest, and the forms and saddles of the lowest routes, aiming at 0.03 eV/Å, on 4 k-points and with a Gaussian smearing of 0.25 eV. Those runs had no spin. Hops in which atoms pass from site to site in a ring round the cell were left out. Each relaxed hop was traced from end to end, in steps that move no atom by more than about 1 Å, so a short one may have no points but its ends and its top. No frequencies were calculated. Each energy is a single point on 19 k-points, with a search for lower electronic states, extrapolated from a smearing of 0.15 eV. There the program solves a few k-points and interpolates to the rest, and the search's trials take a coarser mesh. The other methods are such single points on r²SCAN's deciding structures, on 19 k-points, scaled to their own volume of Ag: PBEsol (330 eV, lengths × 0.9869) and RPBE (330 eV, lengths × 1.0255). Lengths, charges and moments are r²SCAN's. A route is a chain of hops that carries B on without end, at least partly along the named direction, and its migration barrier is its highest point over that defect's lowest form. Each activation energy counts from the lowest state in its own cell, so where the boundary binds the mover it can have a higher one than the crystal and still carry more. An activation energy adds the cost of forming that defect from the lowest state of B in the same cell, with the host's atoms taken from or given to the perfect crystal. B was made to travel only as an interstitial.", "known_errors": "In random cases without a gap, a second search, twice as hard and on another potential, changed the easiest direction's value by 0.03 eV on average (2% of the mean value), and by over 0.1 eV in 4 of 32, and the other direction's by 0.02 eV on average (1% of the mean value), and by over 0.1 eV in 3 of 32. In tests, mostly of metals' grain boundaries, a new search in a cell of about twice the area changed the easiest direction's value by 0.15 eV on average (8% of the mean value), and by over 0.1 eV in 7 of 12, and the other direction's by 0.13 eV on average (6% of the mean value), and by over 0.1 eV in 3 of 11. One ordered boundary or interface at 0 K isn't a real one, which is more disordered and has many routes.", "lab_check": "This sort missed its lab check, of activation energies in metals. Differences between guests in one metal were off by 0.41 eV, or 148% of their measured size. Differences between metals' self-diffusion were off by 0.50 eV, or 54% of their measured size. Most guests' measurements are of the triple product, which includes segregation, and were compared with the route's top over the guest in the perfect crystal. The median of three of our higher-energy boundaries stood for a polycrystal. Each was taken in its easiest direction, though a real polycrystal needs the harder ones too.", "clean_boundary": {"method": "r²SCAN", "crystal": "fcc", "sigma": 5, "disorientation_deg": 36.87, "energy_J_m2": 0.552, "excess_volume_A": 0.39, "work_of_separation_J_m2": 1.64, "roomiest_hole_radius_A": 2.33, "roomiest_hole_radius_in_the_bulk_A": 2.05, "repeat_in_coincidence_cells": 1, "found_by": "A search of 2,665 trials on interatomic potentials, ranked by the learned PET-MAD, varied the grains' slide, the boundary's number of atoms and its repeat, at the crystal's composition. r²SCAN relaxed the lowest candidates, and this is the lowest of those that ended soundly, or the simplest that ties with it."}, "in_the_perfect_crystal": [{"defect": "B on a site", "searched": {"PET-MAD": {"starts": 5, "forms": 1}, "r²SCAN": {"forms": 1}}, "forms": [{"form": "A", "B": {"neighbours_A": {"Ag": [2.19, 2.19, 2.19, 2.19, 2.61]}, "next_atom_beyond_those_A": 3.2, "Voronoi_volume_A3": 15.0, "from_the_nearest_Ag_site_A": 1.49, "Bader_charge_e": -0.05}, "over_the_lowest_form_eV": {"r²SCAN": 0.0}}], "lowest_form_over_the_lowest_state_of_B_here_eV": {"r²SCAN": 0.76, "PBEsol": 0.88, "RPBE": 0.76}}, {"defect": "B as an interstitial", "searched": {"PET-MAD": {"starts": 19, "forms": 1, "paths": 3}, "r²SCAN": {"forms": 1, "paths": 1}}, "forms": [{"form": "A", "B": {"neighbours_A": {"Ag": [2.18, 2.18, 2.18, 2.18, 2.18, 2.18]}, "next_atom_beyond_those_A": 3.57, "Voronoi_volume_A3": 10.3, "Bader_charge_e": -0.02}, "over_the_lowest_form_eV": {"r²SCAN": 0.0}}], "lowest_form_over_the_lowest_state_of_B_here_eV": {"r²SCAN": 0.0, "PBEsol": 0.0, "RPBE": 0.0}, "main_hops": [{"hop": 1, "between_forms": ["A", "A"], "atoms_that_move_A": [["B", 2.9]], "B_at_the_top": {"neighbours_A": {"Ag": [2.02, 2.02, 2.39, 2.39, 2.39, 2.39]}, "next_atom_beyond_those_A": 3.28, "Voronoi_volume_A3": 11.5, "Bader_charge_e": -0.0}, "top_over_its_two_ends_eV": {"r²SCAN": [0.87, 0.87]}, "top_over_the_lowest_form_eV": {"r²SCAN": 0.87}}], "lowest_route_in_any_direction": {"hops_in_a_repeat": 1, "repeat_A": 2.9, "highest_hop": 1, "migration_barrier_eV": {"r²SCAN": 0.87, "PBEsol": 1.0, "RPBE": 0.82}}}], "at_the_boundary": [{"defect": "B on a site", "searched": {"PET-MAD": {"starts": 24, "forms": 9}, "r²SCAN": {"forms": 2}}, "forms": [{"form": "A", "B": {"height_A": 1.83, "neighbours_A": {"Ag": [2.3, 2.34, 2.38, 2.42, 2.43, 2.43, 2.44]}, "next_atom_beyond_those_A": 3.42, "Voronoi_volume_A3": 12.7, "from_the_nearest_Ag_site_A": 0.51, "Bader_charge_e": -0.17}, "over_the_lowest_form_eV": {"r²SCAN": 0.0}}], "lowest_form_over_the_lowest_state_of_B_here_eV": {"r²SCAN": 0.68, "PBEsol": 0.74, "RPBE": 0.65}}, {"defect": "B as an interstitial", "searched": {"PET-MAD": {"starts": 66, "forms": 10, "paths": 79}, "r²SCAN": {"forms": 5, "paths": 5, "further_tops_looked_at": 6}}, "forms": [{"form": "A", "B": {"height_A": 0.0, "neighbours_A": {"Ag": [2.23, 2.23, 2.24, 2.29, 2.29, 2.49, 2.5]}, "next_atom_beyond_those_A": 3.88, "Voronoi_volume_A3": 11.2, "Bader_charge_e": -0.13}, "over_the_lowest_form_eV": {"r²SCAN": 0.0}}, {"form": "B", "B": {"height_A": 0.0, "neighbours_A": {"Ag": [2.35, 2.36, 2.36, 2.43, 2.44, 2.44, 2.45]}, "next_atom_beyond_those_A": 2.98, "Voronoi_volume_A3": 12.3, "Bader_charge_e": -0.19}, "over_the_lowest_form_eV": {"r²SCAN": 0.05}}, {"form": "C", "B": {"height_A": 1.65, "neighbours_A": {"Ag": [2.2, 2.26, 2.29, 2.29, 2.3]}, "next_atom_beyond_those_A": 2.92, "Voronoi_volume_A3": 12.4, "Bader_charge_e": -0.1}, "over_the_lowest_form_eV": {"r²SCAN": 0.26}}, {"form": "D", "B": {"height_A": 0.01, "neighbours_A": {"Ag": [2.17, 2.23, 2.23, 2.44, 2.46, 2.46, 2.46]}, "next_atom_beyond_those_A": 3.59, "Voronoi_volume_A3": 12.2, "Bader_charge_e": -0.12}, "host_atoms_well_off_their_sites": 1, "over_the_lowest_form_eV": {"r²SCAN": 0.45}}, {"form": "E", "B": {"height_A": 0.02, "neighbours_A": {"Ag": [2.14, 2.19, 2.19, 2.22, 2.23]}, "next_atom_beyond_those_A": 3.27, "Voronoi_volume_A3": 12.7, "Bader_charge_e": 0.01}, "over_the_lowest_form_eV": {"r²SCAN": 0.56}}], "lowest_form_over_the_lowest_state_of_B_here_eV": {"r²SCAN": 0.0, "PBEsol": 0.0, "RPBE": 0.0}, "main_hops": [{"hop": 1, "between_forms": ["B", "D"], "atoms_that_move_A": [["B", 2.34], ["Ag", 1.13]], "B_at_the_top": {"height_A": 0.0, "neighbours_A": {"Ag": [2.17, 2.19, 2.19, 2.25, 2.25]}, "next_atom_beyond_those_A": 3.14, "Voronoi_volume_A3": 13.3, "Bader_charge_e": -0.02}, "top_over_its_two_ends_eV": {"r²SCAN": [0.47, 0.07]}, "top_over_the_lowest_form_eV": {"r²SCAN": 0.52}}, {"hop": 2, "between_forms": ["B", "C"], "atoms_that_move_A": [["B", 3.33]], "B_at_the_top": {"height_A": 1.22, "neighbours_A": {"Ag": [2.12, 2.15, 2.24, 2.25]}, "next_atom_beyond_those_A": 2.81, "Voronoi_volume_A3": 13.7, "Bader_charge_e": -0.04}, "top_over_its_two_ends_eV": {"r²SCAN": [0.49, 0.28]}, "top_over_the_lowest_form_eV": {"r²SCAN": 0.54}}, {"hop": 3, "between_forms": ["C", "E"], "atoms_that_move_A": [["B", 1.9]], "B_at_the_top": {"height_A": 0.53, "neighbours_A": {"Ag": [2.12, 2.13, 2.23, 2.23]}, "next_atom_beyond_those_A": 2.65, "Voronoi_volume_A3": 12.7, "Bader_charge_e": -0.04}, "top_over_its_two_ends_eV": {"r²SCAN": [0.36, 0.06]}, "top_over_the_lowest_form_eV": {"r²SCAN": 0.62}}, {"hop": 4, "between_forms": ["B", "E"], "atoms_that_move_A": [["B", 2.62]], "B_at_the_top": {"height_A": 0.0, "neighbours_A": {"Ag": [2.1, 2.1, 2.18, 2.18, 2.63]}, "next_atom_beyond_those_A": 3.18, "Voronoi_volume_A3": 13.0, "Bader_charge_e": 0.01}, "top_over_its_two_ends_eV": {"r²SCAN": [0.75, 0.24]}, "top_over_the_lowest_form_eV": {"r²SCAN": 0.8}}], "lowest_route_along_[001]": {"hops_in_a_repeat": 2, "repeat_A": {"[001]": 4.11, "[1-30]": 0.0}, "highest_hop": 1, "migration_barrier_eV": {"r²SCAN": 0.52, "PBEsol": 0.61, "RPBE": 0.49}}, "lowest_route_along_[1-30]": {"hops_in_a_repeat": 3, "repeat_A": {"[001]": 0.0, "[1-30]": 6.49}, "highest_hop": 4, "migration_barrier_eV": {"r²SCAN": 0.8, "PBEsol": 0.89, "RPBE": 0.71}}}], "result": {"in the perfect crystal": {"carried_in_r²SCAN_by": "B as an interstitial", "activation_energy_eV": {"r²SCAN": 0.87, "PBEsol": 1.0, "RPBE": 0.82}}, "along [001]": {"carried_in_r²SCAN_by": "B as an interstitial", "activation_energy_eV": {"r²SCAN": 0.52, "PBEsol": 0.61, "RPBE": 0.49}}, "along [1-30]": {"carried_in_r²SCAN_by": "B as an interstitial", "activation_energy_eV": {"r²SCAN": 0.8, "PBEsol": 0.89, "RPBE": 0.71}}, "segregation_energy_eV_negative_if_bound": {"r²SCAN": -0.66, "PBEsol": -0.78, "RPBE": -0.48}, "easiest_top_over_the_lowest_state_in_the_perfect_crystal_eV": {"r²SCAN": -0.14, "PBEsol": -0.16, "RPBE": 0.0}, "easiest_direction_less_the_perfect_crystal_eV": {"r²SCAN": -0.36, "PBEsol": -0.38, "RPBE": -0.33}, "agreement": "The methods agree on the sign. In r²SCAN, PBEsol and RPBE the activation energy is lower along the boundary. They span 0.05 eV, or 13% of the largest.", "with_the_segregation_energy_counted": {"about": "That difference plus the segregation energy is the change in the activation energy of the flux of B, while it's dilute and in equilibrium with the perfect crystal. A strongly bound one soon fills its sites, and then gains less.", "easiest_direction_less_the_perfect_crystal_eV": {"r²SCAN": -1.02, "PBEsol": -1.16, "RPBE": -0.81}, "agreement": "The methods agree on the sign. In r²SCAN, PBEsol and RPBE that flux has a lower activation energy along the boundary. They span 0.35 eV, or 30% of the largest."}, "log10_rates": {"about": "The common logarithm of (kT/h) exp(−E/kT), per second, with that activation energy as E. The prefactor is assumed, and entropies and correlation are left out, so it may be off by a few powers of ten.", "at_100_C": {"easiest direction": {"r²SCAN": 5.9, "PBEsol": 4.7, "RPBE": 6.3, "spread": 1.6}, "perfect crystal": {"r²SCAN": 1.1, "PBEsol": -0.6, "RPBE": 1.8, "spread": 2.4}}, "at_400_C": {"easiest direction": {"r²SCAN": 9.3, "PBEsol": 8.6, "RPBE": 9.5, "spread": 0.9}, "perfect crystal": {"r²SCAN": 6.6, "PBEsol": 5.7, "RPBE": 7.0, "spread": 1.3}}}}, "structures": {"of": "B as an interstitial, at the boundary, relaxed in r²SCAN", "cell_A": [[8.2101, 6.4907, 0.0], [-8.2101, 6.4907, 0.0], [0.0, 0.0, 26.7494]], "boundary_at_z_A": 13.37, "symbols": "Ag Ag Ag Ag Ag Ag Ag Ag Ag Ag Ag Ag Ag Ag Ag Ag Ag Ag Ag Ag Ag Ag Ag Ag Ag Ag Ag Ag Ag Ag Ag Ag Ag Ag Ag Ag Ag Ag Ag Ag Ag Ag Ag Ag Ag Ag Ag Ag Ag Ag Ag Ag Ag Ag Ag Ag Ag Ag Ag Ag Ag Ag Ag Ag Ag Ag Ag Ag Ag Ag Ag Ag Ag Ag Ag Ag Ag Ag Ag Ag Ag Ag Ag Ag Ag Ag Ag Ag Ag Ag Ag Ag Ag Ag Ag Ag Ag Ag Ag Ag Ag Ag Ag Ag Ag Ag Ag Ag Ag Ag Ag Ag Ag Ag Ag Ag Ag Ag Ag Ag Ag Ag Ag Ag Ag Ag Ag Ag Ag Ag Ag Ag Ag Ag Ag Ag Ag Ag Ag Ag Ag Ag Ag Ag Ag Ag Ag Ag Ag Ag Ag Ag Ag Ag Ag Ag Ag Ag Ag Ag B", "lowest_form_A": [[-3.08, 10.75, 0.0], [-1.03, 8.63, 0.0], [-3.08, 6.84, 1.32], [-1.03, 11.35, 1.8], [-1.03, 11.35, 24.95], [-3.08, 6.84, 25.42], [1.03, 4.26, 0.0], [3.08, 2.14, 0.0], [1.03, 0.36, 1.32], [3.08, 4.86, 1.8], [3.08, 4.86, 24.95], [1.03, 0.36, 25.42], [1.03, 10.75, 0.0], [3.08, 8.63, 0.0], [1.03, 6.84, 1.32], [3.08, 11.35, 1.8], [3.08, 11.35, 24.95], [1.03, 6.84, 25.42], [5.13, 10.75, 0.0], [7.18, 8.63, 0.0], [5.13, 6.84, 1.32], [7.18, 11.35, 1.8], [7.18, 11.35, 24.95], [5.13, 6.84, 25.42], [-3.08, 9.4, 2.42], [-1.03, 7.5, 3.12], [-3.08, 11.98, 3.78], [-1.03, 10.06, 4.4], [-3.08, 8.12, 5.04], [-1.02, 12.65, 5.72], [-3.08, 10.71, 6.36], [-1.03, 8.76, 7.0], [-3.08, 6.82, 7.65], [-1.03, 11.35, 8.32], [-3.09, 9.41, 8.96], [-1.03, 7.49, 9.58], [-3.07, 11.99, 10.24], [-1.03, 10.07, 10.95], [-3.07, 8.09, 11.55], [-1.01, 12.63, 12.04], [-1.0, 8.68, 13.37], [-2.9, 10.82, 13.37], [-1.01, 12.63, 14.71], [-3.07, 8.09, 15.19], [-1.03, 10.06, 15.8], [-3.07, 11.99, 16.52], [-1.03, 7.49, 17.17], [-3.09, 9.41, 17.78], [-1.03, 11.35, 18.43], [-3.08, 6.81, 19.1], [-1.03, 8.76, 19.75], [-3.08, 10.7, 20.38], [-1.03, 12.65, 21.03], [-3.08, 8.12, 21.7], [-1.03, 10.06, 22.34], [-3.08, 11.98, 22.97], [-1.03, 7.49, 23.63], [-3.08, 9.4, 24.33], [1.03, 2.91, 2.42], [3.08, 1.0, 3.12], [1.03, 5.49, 3.78], [3.08, 3.57, 4.41], [1.03, 1.63, 5.04], [3.08, 6.16, 5.72], [1.03, 4.22, 6.36], [3.08, 2.27, 7.0], [1.03, 0.32, 7.65], [3.08, 4.86, 8.33], [1.03, 2.92, 8.96], [3.08, 1.0, 9.6], [1.02, 5.5, 10.23], [3.09, 3.59, 11.0], [1.02, 1.61, 11.55], [3.07, 6.2, 12.03], [3.08, 2.1, 13.37], [0.85, 4.34, 13.4], [3.08, 6.2, 14.72], [1.01, 1.6, 15.19], [3.07, 3.59, 15.75], [1.02, 5.5, 16.51], [3.08, 1.0, 17.15], [1.03, 2.92, 17.78], [3.08, 4.85, 18.42], [1.03, 0.32, 19.1], [3.08, 2.27, 19.75], [1.03, 4.21, 20.39], [3.08, 6.16, 21.03], [1.03, 1.63, 21.7], [3.08, 3.57, 22.34], [1.03, 5.49, 22.97], [3.08, 1.0, 23.63], [1.03, 2.91, 24.33], [1.02, 9.4, 2.42], [3.08, 7.5, 3.12], [1.02, 11.98, 3.78], [3.08, 10.06, 4.4], [1.02, 8.12, 5.04], [3.08, 12.65, 5.72], [1.02, 10.71, 6.36], [3.08, 8.77, 6.99], [1.02, 6.82, 7.64], [3.08, 11.35, 8.31], [1.02, 9.41, 8.94], [3.08, 7.49, 9.56], [1.03, 11.96, 10.23], [3.08, 10.05, 10.92], [1.03, 8.14, 11.55], [3.08, 12.58, 12.04], [3.08, 8.78, 13.37], [0.98, 10.84, 13.38], [3.08, 12.57, 14.7], [1.03, 8.14, 15.2], [3.08, 10.05, 15.83], [1.03, 11.96, 16.51], [3.08, 7.49, 17.19], [1.02, 9.41, 17.81], [3.08, 11.35, 18.44], [1.03, 6.81, 19.11], [3.08, 8.76, 19.76], [1.02, 10.71, 20.39], [3.08, 12.66, 21.03], [1.03, 8.11, 21.71], [3.08, 10.06, 22.34], [1.03, 11.98, 22.97], [3.08, 7.49, 23.63], [1.03, 9.4, 24.33], [5.13, 9.4, 2.42], [7.18, 7.5, 3.12], [5.13, 11.98, 3.78], [7.19, 10.06, 4.41], [5.13, 8.12, 5.04], [7.18, 12.66, 5.72], [5.13, 10.71, 6.36], [7.19, 8.76, 7.0], [5.13, 6.82, 7.64], [7.19, 11.35, 8.32], [5.14, 9.41, 8.94], [7.19, 7.49, 9.58], [5.13, 11.96, 10.23], [7.19, 10.07, 10.95], [5.12, 8.14, 11.55], [7.17, 12.63, 12.04], [7.16, 8.69, 13.37], [5.16, 10.84, 13.37], [7.17, 12.63, 14.71], [5.13, 8.14, 15.2], [7.18, 10.06, 15.8], [5.13, 11.96, 16.51], [7.19, 7.49, 17.17], [5.14, 9.41, 17.81], [7.19, 11.35, 18.43], [5.13, 6.81, 19.11], [7.19, 8.76, 19.75], [5.13, 10.71, 20.39], [7.18, 12.65, 21.03], [5.13, 8.11, 21.71], [7.18, 10.06, 22.34], [5.13, 11.98, 22.97], [7.18, 7.49, 23.63], [5.13, 9.4, 24.33], [3.08, 4.34, 13.37]], "top_of_the_easiest_route_A": [[-3.08, 10.75, 0.0], [-1.03, 8.63, 0.0], [-3.08, 6.84, 1.32], [-1.03, 11.35, 1.8], [-1.03, 11.35, 24.95], [-3.08, 6.84, 25.42], [1.03, 4.26, 0.0], [3.08, 2.14, 0.0], [1.03, 0.36, 1.32], [3.08, 4.86, 1.8], [3.08, 4.86, 24.95], [1.03, 0.36, 25.42], [1.03, 10.75, 0.0], [3.08, 8.63, 0.0], [1.03, 6.84, 1.32], [3.08, 11.35, 1.8], [3.08, 11.35, 24.95], [1.03, 6.84, 25.42], [5.13, 10.75, 0.0], [7.18, 8.63, 0.0], [5.13, 6.84, 1.32], [7.18, 11.35, 1.8], [7.18, 11.35, 24.95], [5.13, 6.84, 25.42], [-3.08, 9.4, 2.42], [-1.02, 7.5, 3.12], [-3.08, 11.98, 3.78], [-1.03, 10.06, 4.4], [-3.08, 8.11, 5.04], [-1.03, 12.65, 5.7], [-3.09, 10.69, 6.36], [-1.03, 8.76, 6.98], [-3.06, 6.81, 7.65], [-1.04, 11.36, 8.3], [-3.07, 9.37, 8.96], [-0.98, 7.5, 9.59], [-3.11, 11.95, 10.17], [-1.03, 10.08, 10.95], [-3.05, 8.09, 11.59], [-1.21, 12.69, 12.03], [-0.98, 8.74, 13.37], [-3.06, 10.75, 13.4], [-1.18, 12.69, 14.71], [-3.05, 8.09, 15.15], [-1.02, 10.08, 15.79], [-3.1, 11.95, 16.56], [-0.98, 7.5, 17.16], [-3.06, 9.37, 17.79], [-1.04, 11.35, 18.44], [-3.06, 6.81, 19.1], [-1.03, 8.76, 19.76], [-3.08, 10.69, 20.39], [-1.03, 12.65, 21.04], [-3.08, 8.11, 21.71], [-1.03, 10.06, 22.35], [-3.08, 11.98, 22.97], [-1.02, 7.5, 23.64], [-3.08, 9.4, 24.33], [1.02, 2.91, 2.42], [3.08, 1.01, 3.11], [1.03, 5.49, 3.78], [3.08, 3.57, 4.41], [1.02, 1.62, 5.04], [3.08, 6.16, 5.71], [1.02, 4.2, 6.36], [3.07, 2.25, 7.01], [1.0, 0.32, 7.65], [3.07, 4.83, 8.29], [1.01, 2.88, 8.97], [3.08, 0.95, 9.6], [1.06, 5.46, 10.21], [3.08, 3.5, 10.91], [1.0, 1.59, 11.59], [3.12, 6.02, 12.02], [3.08, 2.18, 13.37], [1.01, 4.25, 13.37], [3.11, 6.01, 14.72], [1.01, 1.59, 15.15], [3.09, 3.49, 15.83], [1.06, 5.46, 16.55], [3.08, 0.95, 17.15], [1.02, 2.88, 17.78], [3.08, 4.83, 18.45], [1.01, 0.32, 19.1], [3.08, 2.25, 19.74], [1.03, 4.2, 20.39], [3.08, 6.16, 21.04], [1.03, 1.62, 21.71], [3.08, 3.56, 22.34], [1.03, 5.49, 22.97], [3.08, 1.01, 23.64], [1.03, 2.91, 24.33], [1.02, 9.4, 2.42], [3.08, 7.5, 3.11], [1.02, 11.98, 3.77], [3.08, 10.06, 4.4], [1.03, 8.12, 5.04], [3.08, 12.66, 5.7], [1.01, 10.71, 6.34], [3.08, 8.77, 7.0], [1.03, 6.82, 7.63], [3.08, 11.39, 8.25], [1.0, 9.42, 8.93], [3.08, 7.46, 9.55], [0.97, 12.0, 10.27], [3.08, 10.11, 10.71], [1.14, 8.18, 11.61], [3.09, 12.55, 12.05], [3.07, 9.67, 13.38], [0.74, 11.14, 13.36], [3.09, 12.54, 14.7], [1.15, 8.18, 15.13], [3.09, 10.11, 16.05], [0.98, 12.0, 16.49], [3.08, 7.46, 17.19], [1.0, 9.41, 17.81], [3.08, 11.39, 18.5], [1.03, 6.81, 19.12], [3.08, 8.77, 19.75], [1.02, 10.71, 20.4], [3.08, 12.66, 21.05], [1.03, 8.12, 21.71], [3.08, 10.06, 22.34], [1.03, 11.98, 22.97], [3.08, 7.5, 23.64], [1.03, 9.4, 24.33], [5.13, 9.4, 2.42], [7.18, 7.5, 3.11], [5.13, 11.98, 3.78], [7.19, 10.06, 4.4], [5.13, 8.12, 5.04], [7.19, 12.65, 5.71], [5.14, 10.71, 6.35], [7.18, 8.76, 6.99], [5.12, 6.82, 7.62], [7.2, 11.35, 8.32], [5.15, 9.41, 8.94], [7.13, 7.5, 9.6], [5.18, 12.0, 10.25], [7.18, 10.07, 10.96], [4.99, 8.21, 11.66], [7.32, 12.68, 12.03], [7.15, 8.73, 13.37], [5.41, 11.08, 13.38], [7.33, 12.68, 14.71], [4.99, 8.2, 15.08], [7.19, 10.07, 15.79], [5.19, 12.0, 16.49], [7.14, 7.5, 17.15], [5.16, 9.41, 17.81], [7.2, 11.35, 18.43], [5.13, 6.81, 19.12], [7.19, 8.76, 19.76], [5.14, 10.71, 20.4], [7.19, 12.65, 21.04], [5.13, 8.12, 21.71], [7.19, 10.06, 22.35], [5.14, 11.98, 22.97], [7.18, 7.5, 23.64], [5.13, 9.4, 24.33], [2.42, 7.6, 13.37]]}, "run_times": ["search for forms and paths on the learned potential PET-MAD, 12 runs (108 to 161 atoms): 2 to 456 s each on 8 vCPUs (AMD EPYC, Intel Xeon).", "search for forms and paths on the learned potential PET-MAD (161 atoms): 1,134 s on 16 vCPUs (AMD EPYC).", "force constants on the learned potential PET-MAD, from which DFT's optimiser starts, 7 runs (160 to 161 atoms): 57 to 148 s each on 8 vCPUs (AMD EPYC, Intel Xeon).", "r²SCAN relaxations of forms, paths and saddles in the DFT code, 9 runs (160 to 161 atoms): 16 to 52 s each on one H100.", "r²SCAN single point, with a search for lower electronic states, in the DFT code, 13 runs (108 to 161 atoms): 33 to 47 s each on one H100.", "PBEsol stresses of the perfect crystal, for its lattice, in the DFT code (1 atoms): 7 s on 16 vCPUs (AMD EPYC).", "PBEsol single point, with a search for lower electronic states, in the DFT code, 8 runs (108 to 161 atoms): 20 to 33 s each on one H100.", "RPBE stresses of the perfect crystal, for its lattice, in the DFT code (1 atoms): 5 s on 16 vCPUs (AMD EPYC).", "RPBE single point, with a search for lower electronic states, in the DFT code, 8 runs (108 to 161 atoms): 13 to 29 s each on one H100.", "r²SCAN single point, with a search for lower electronic states, in the DFT code, 2 runs (108 to 160 atoms): 186 to 628 s each on 16 vCPUs (AMD EPYC).", "PBEsol single point, with a search for lower electronic states, in the DFT code (160 atoms): 25 s on one H200.", "RPBE single point, with a search for lower electronic states, in the DFT code (160 atoms): 32 s on one H200.", "r²SCAN relaxations of forms, paths and saddles in the DFT code, 3 runs (108 to 109 atoms): 300 to 881 s each on 8 vCPUs (AMD EPYC 9755).", "PBEsol single point, with a search for lower electronic states, in the DFT code (108 atoms): 62 s on 16 vCPUs (AMD EPYC).", "RPBE single point, with a search for lower electronic states, in the DFT code (108 atoms): 65 s on 16 vCPUs (AMD EPYC)."]}